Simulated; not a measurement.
{"formula": "LaCu2Si", "space_group": "P6_3/mmc", "property": "relaxed structure and formation energy", "method": {"name": "r²SCAN", "program": "dft", "known_error": "On alloys and other crystals with few anions or none in our tests, it missed measured formation enthalpies by 0.05 eV per atom and volumes by 1.5% on average. Its competing phases and elements may have used any of our builds. Put on one zero, their energies agreed within 0.13 meV per atom in nine of ten, but about one magnetic run in fifty ended in another state."}, "notes": ["A learned potential took the relaxation's first steps, and DFT finished it. No distortion of lower symmetry was looked for, except any that an order of spins or orbitals brings, so the crystal may be unstable against one.", "The hull is built from a list of measured and predicted phases of these elements, in the same method. Most of those were relaxed by a learned potential and then loosely by DFT, which in a few left the potential's cell as it was.", "In our tests the cohesive energies of 22 transition metals missed by 0.4 eV per atom on average, and a compound carries its elements' errors in proportion.", "The states at the Fermi level are averaged over about 0.1 eV.", "The formation energy is relative to double hcp La, fcc Cu and diamond Si.", "Our list of phases has no other structure of this formula, so none was compared."], "caution": "Some of these results are doubtful; see the notes after them.", "structure": {"cell": {"a": 4.12, "c": 10.125}, "sites": [["La", "2c", "1/3", "2/3", 0.25], ["Cu", "4f", "1/3", "2/3", 0.5484], ["Si", "2a", 0, 0, 0]], "relaxed_in": "r²SCAN", "before_relaxation": {"source": "a calculated one from the Alexandria database", "space_group": "P6_3/mmc", "cell": {"a": 4.141, "c": 10.126}, "sites": [["La", "2c", "1/3", "2/3", 0.25], ["Cu", "4f", "1/3", "2/3", 0.5514], ["Si", "2a", 0, 0, 0]]}}, "values": {"formation_energy_eV_per_atom": -0.423, "energy_above_hull_meV_per_atom": 83, "cohesive_energy_eV_per_atom": 4.52, "band_gap_eV": 0.0, "states_at_fermi_level_per_eV_per_atom": 0.38, "unenhanced_sommerfeld_coefficient_mJ_per_K2_per_mol_of_atoms": 0.9, "density_g_per_cm3": 6.56, "volume_Å3_per_atom": 18.6, "magnetic_order": "ferromagnetic", "kind_of_order_is_decided_in_this_method": false, "net_moment_μB_per_formula_unit": 0.56, "dimensions_of_bonding": 3, "is_polar": false, "nearest_neighbours_Å": {"Cu–Si": 2.43, "La–Cu": 3.02}, "neighbours": {"La": "8 Cu (2 at 3.02 and 6 at 3.13 Å) and 6 Si at 3.47 Å", "Cu": "3 Si at 2.43 Å, 3 Cu at 2.57 Å and 4 La (1 at 3.02 and 3 at 3.13 Å)", "Si": "6 Cu at 2.43 Å and 6 La at 3.47 Å [icosahedron]"}, "lowest_mixture_of_other_formulas": [{"formula": "LaCuSi", "space_group": "P6_3/mmc", "share_of_atoms": 0.519, "formation_energy_eV_per_atom": -0.669, "structure_is_from": "the Materials Project"}, {"formula": "LaCu13", "space_group": "Fm-3c", "share_of_atoms": 0.269, "formation_energy_eV_per_atom": -0.077, "structure_is_from": "the Materials Project"}, {"formula": "La3Cu4Si4", "space_group": "Immm", "share_of_atoms": 0.211, "formation_energy_eV_per_atom": -0.652, "structure_is_from": "Alexandria"}], "energy_above_that_mixture_meV_per_atom": 83}, "notes_on_the_results": {"notes": ["A rougher run with slight opposed spins ended close enough in energy to parallel spins that those may not be the lowest, so the kind of order isn't decided.", "DFT often gives a metal weak moments that the real one lacks, so this one's may not be real."]}, "run_times": {"relaxation_and_ground_state": ["The learned potential PET-MAD, first guess at the structure, which DFT may not use (8 atoms): 12 s on 4 vCPUs (AMD EPYC).", "r²SCAN single point, 8 runs (8 atoms): from 10 s (324 k-points, light settings) to 55 s (324 k-points, spin-polarised, light settings) on 4 vCPUs (Intel Xeon), summing to 3.1 min.", "r²SCAN single point, 3 runs (16 atoms, spin-polarised, light settings): from 16 s (162 k-points) to 51 s (200 k-points) on 16 vCPUs (Intel Xeon), summing to 2.0 min.", "r²SCAN relaxation (8 atoms, 324 k-points, spin-polarised, 5 steps): 27 s on 16 vCPUs (Intel Xeon).", "r²SCAN single point with band energies (8 atoms, 720 k-points, bands at 138 k-points, spin-polarised): 13 s on 16 vCPUs (Intel Xeon).", "Together these used 55 vCPU-minutes."]}}